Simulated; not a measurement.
{"formula": "C5H6O6U", "space_group": "P2_1/c", "property": "surface energy and band edges", "of": {"face": "(0 1 0)", "termination": "H, with H at 0.40 Å, H at 0.63 Å, HC (out of H3C) at 0.82 Å, O at 1.06 Å, O (out of CO) at 1.33 Å, half a plane of C at 1.45 Å, half a plane of C at 1.59 Å, half a plane of C at 1.77 Å, C (out of CO) at 1.89 Å, 2 H (out of H3C) at 2.40 Å, 2 O at 2.97 Å and O at 3.34 Å beneath it as cut"}, "method": {"name": "r²SCAN+rVV10 on a slab, with HSE06 for the band edges that are marked so", "program": "dft", "known_error": "In our tests on ten faces, ionisation energies were on average 0.4 eV off in HSE06 and 0.8 in r²SCAN, and up to 1.1 and 1.7 too low (MgO), and seven faces' affinities 0.3 and 0.4 eV off on average, and up to 0.9 and 1.2; the surface energy is untested."}, "notes": ["Layers, chains or molecules can stay where the learned potential left them, with forces under the limit, so the outer atoms' moves are unsure.", "The cut isn't flat, but goes round some atoms.", "The cut breaks 4.9 U–O (2.28 to 2.42 Å) bonds per nm², for the two new faces together.", "The slab is bare and stoichiometric. A learned potential (PET-OMat) chose its cut and starting positions, from which r²SCAN+rVV10 relaxed it, with its middle held. A reconstruction may have been missed.", "The remaining notes are on the crystal's structure and ground state.", "Where empty 5f levels set the gap, that in r²SCAN+rVV10 can be far narrower than a hybrid functional's, and we haven't tested it against measurement.", "With spin–orbit coupling a gap in r²SCAN+rVV10 is usually too narrow, so it needn't be nearer the real one than the gap without."], "caution": "Some of these results are doubtful; see the notes after them.", "values": {"surface_energy_J_per_m2": 0.43, "ionisation_energy_eV": 7.22, "electron_affinity_eV": 4.32, "ionisation_energy_hse06_eV": 8.04, "electron_affinity_hse06_eV": 3.37, "gap_at_face_eV": 2.9, "tensile_surface_stress_averaged_over_directions_N_per_m": 0.3, "outer_atoms_move_out_from_slab_middle_A": {"H": -0.62}}, "structure": {"cell": {"a": 5.912, "b": 9.172, "c": 13.87, "beta": 88.69}, "sites": [["U", "4e", 0.0822, 0.219, 0.0047], ["H", "4e", 0.1413, 0.6312, 0.7588], ["H", "4e", 0.2522, 0.1052, 0.7459], ["H", "4e", 0.2813, 0.5839, 0.2717], ["H", "4e", 0.3656, 0.0899, 0.3294], ["H", "4e", 0.3872, 0.6742, 0.6948], ["H", "4e", 0.42, 0.5869, 0.8721], ["C", "4e", 0.1834, 0.5315, 0.128], ["C", "4e", 0.2315, 0.0191, 0.1517], ["C", "4e", 0.298, 0.5832, 0.7296], ["C", "4e", 0.3128, 0.4996, 0.2175], ["C", "4e", 0.4354, 0.5162, 0.8093], ["O", "4e", 0.0671, 0.6464, 0.1225], ["O", "4e", 0.1128, 0.5293, 0.5813], ["O", "4e", 0.1678, 0.7404, 0.4241], ["O", "4e", 0.1992, 0.0591, 0.5591], ["O", "4e", 0.281, 0.1518, 0.1518], ["O", "4e", 0.3331, 0.1898, 0.9345]], "relaxed_in": "r²SCAN+rVV10", "starting_structure": "a measured one from the Crystallography Open Database", "slab": {"atoms": 216, "thickness_A": 27.5, "surface_cell": {"a": 5.91, "b": 13.87, "gamma": 91.3}}}, "ground_state": {"method": "r²SCAN+rVV10", "program": "dft", "energy_above_hull_meV_per_atom": 128, "magnetic_order": "none"}, "notes_on_the_results": {"notes": ["Relaxing moves H atoms by up to 2.1 Å, so the values are of a face that has rearranged, and may no longer end as it was cut.", "The band edges in HSE06 rest on its gap for the crystal, of 4.66 eV. Spin–orbit coupling, which is left out, may narrow this gap, as it does those of UO₃'s forms by 0.4 to 1.0 eV (Wei et al., 2025). Without it, HSE06's gaps for four of those are 0.3 to 1.3 eV wider than the measured ones. A uranyl group also absorbs light from about 2.5 eV (Skrodzki et al., 2018, Sci. Rep. 8, 11629), by an excitation within the group, which a band gap leaves out.", "The values leave out spin–orbit coupling, which takes the crystal's gap from 2.90 to 2.58 eV, and can move both band edges.", "The remaining notes are on the crystal's structure and ground state.", "Its volume ends 5% smaller than in the measured structure from which it began. The calculation leaves out thermal and zero-point expansion.", "The ground state's band edges weren't searched for again with spin–orbit coupling, so its gap with that may be too wide."]}, "run_times": {"this_property": ["The learned potential PET-OMat, first guess at the structure, which DFT may not use (72 atoms): 40 s on 4 vCPUs (AMD EPYC).", "The learned potential PET-OMat, screening and relaxations of candidate slabs, 6 runs: from 14 s (at most 128 atoms) to 18 min (at most 200 atoms, 5 faces) on 16 vCPUs (AMD EPYC), summing to 47 min.", "r²SCAN+rVV10 relaxation in a fixed cell, 8 runs (cell with vacuum): from 90 s (144 atoms, 3 k-points, 13 steps) to 6.8 min (216 atoms, 4 k-points, 9 steps) on 16 vCPUs, summing to 22 min.", "r²SCAN+rVV10 single point, 15 runs: from 10 s (72 atoms, 24 k-points) to 1.8 min (144 atoms, 8 k-points, cell with vacuum) on 16 vCPUs, summing to 13 min.", "r²SCAN+rVV10 single point with band energies, 5 runs: from 21 s (72 atoms, 18 k-points, bands at 1 k-point) to 6.5 min (216 atoms, 6 k-points, bands at 14 k-points, cell with vacuum) on 16 vCPUs, summing to 17 min.", "HSE06 single point with band energies (72 atoms, 18 k-points, bands at 1 k-point): 4.4 min on 32 vCPUs (AMD EPYC).", "HSE06 single point, 3 runs (144 atoms, cell with vacuum): from 37 min (2 k-points) to 2.6 h (3 k-points) on 32 vCPUs, summing to 4.1 h.", "HSE06 single point (144 atoms, 3 k-points, cell with vacuum): 82 min on 16 vCPUs (Intel Xeon).", "Together these used 182 vCPU-hours.", "These runs were for 4 cuts of its faces together."]}}